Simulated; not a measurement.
{"material": "R-3m Sb(0001) on I4/mmm WSi₂(001)", "family": "joints between two conductors", "design": {"substrate": "WSi2", "film": "Sb", "fit": 1}, "method": "One abrupt interface between two stoichiometric slabs in vacuum, at 0 K, with the film strained to the substrate. Indices are on the axes of each space group's standard setting. Each crystal was relaxed beforehand in r²SCAN+rVV10 in VASP. The learned potential PET-MAD ranked its faces and endings, and with D3 chose the arrangement, and but for magnetic metals and some other magnets set the film's thinning and inner displacements and each slab's far face, which DFT holds as they are. r²SCAN+rVV10 in our DFT code (PAW, 480 eV, dipole correction) relaxed up to 6 Å on each side of the interface, and the same atoms of each slab alone, for up to three pairs of endings. The values are those of the pair with the highest work of separation less the cost of its two cuts, which is the potential's less what the bare slabs gain in DFT.", "check_against_measurements": {"summary": "The works were compared with published values for 30 pairs. The 6 pairs of solid elements, whose values rest on estimated surface energies, were 0.27 J/m² off (root mean square), but the 24 of a metal on a carbide, nitride or boride, mostly measured as liquid drops and then raised by 28% (the median by which the solid metals' calculated surface energies exceed their liquids' measured surface tensions), were 1.3 J/m² too high on average, and their differences hardly beat predicting none (1.15 against 1.26 J/m²). The work functions of 41 faces, nearly all of elements, were 0.31 eV off, and 0.11 eV too low on average. Works between other compounds, and the distance, are unchecked. About a fifth of the library was added after this comparison: most of its magnets, ordered alloys and semimetals, every crystal of over 24 atoms, and those with Pr, Nd or a noble gas.", "properties": {"work of separation": {"bar": "missed, with an error in a change of 1.18 J/m², against a bar of 0.45 and 1.44 for predicting no change", "least_change_taken_as_resolved": "1.45 J/m²"}, "contact potential": {"bar": "missed, with an error in a change of 0.41 eV, against a bar of 0.30 and 0.82 for predicting no change", "least_change_taken_as_resolved": "0.45 eV"}}}, "warnings": ["Nothing tests how far the two crystals would react in time, or whether this interface could be grown. Other faces, endings or oxygen contents can give very different values."], "caution": "Some of these results are doubtful; see the notes after them.", "substrate": {"formula": "WSi2", "space_group": "I4/mmm", "lattice_lengths_A": [3.204, 3.204, 7.795], "face": "(001)", "cells_in_the_ending": 1, "outer_planes_before_relaxing": "Si, W at 1.3 Å, Si at 2.6 Å", "on_the_relaxed_bare_face": "each element's outermost atom lies at a depth of 0.0 Å for Si and 1.2 Å for W", "bare_work_function_eV": 4.63}, "film": {"formula": "Sb", "space_group": "R-3m", "lattice_lengths_A": [4.33, 4.33, 11.337], "face": "(0001)", "cells_in_the_ending": 1, "outer_planes_before_relaxing": "Sb, Sb at 1.5 Å", "note": "The lattice lengths are the unstrained crystal's, and the bare levels the strained film's.", "bare_work_function_eV": 4.53}, "fit": "3 cells of Sb(0001) on 5 of WSi₂(001), with [1-210] along [110], in 51.3 Å² and 69 atoms; the film is strained by +4.6% and +0.7% in the plane and −3.6% along its normal", "values": {"work_of_separation_J_per_m2": 1.22, "shortest_distance_across_A": 2.58, "contact_potential_eV": -0.09}, "standard_errors": {}, "definitions": {"work_of_separation_J_per_m2": "The energy to part the interface into two relaxed slabs, with the film still strained.", "shortest_distance_across_A": "The shortest distance between an atom of the substrate and one of the film.", "contact_potential_eV": "The film's work function less the substrate's, on the bare faces that join."}, "search": ["the learned potential PET-MAD, with D3's dispersion, relaxed 32 placings, and has a work of separation of 1.18 J/m² for this one", "WSi₂ ends, before relaxing and in one cell of its face, in Si, W at 1.3 Å, Si at 2.6 Å", "Sb ends, before relaxing and in one cell of its face, in Sb, Sb at 1.5 Å"], "other_endings": [], "bonding": "shortest distance across 2.58 Å (Sb–Si, the film's atom first); contacts within 1.17 times their covalent radii and 0.7 Å of both atoms' shortest: Sb–Si 9.7 per nm² at 2.58–2.92 Å, Sb–W 1.9 per nm² at 3.33 Å", "structure": {"cell_A": [[3.204, 3.204, 0.0], [-9.611, 6.407, 0.0], [0.0, 0.0, 38.4]], "symbols": "Si W Si Si W Si Si W Si Si W Si Si W Si Si W Si Si W Si Si W Si Si W Si Si W Si Si W Si Si W Si Si W Si Si W Si Si W Si Sb Sb Sb Sb Sb Sb Sb Sb Sb Sb Sb Sb Sb Sb Sb Sb Sb Sb Sb Sb Sb Sb Sb Sb", "substrate_atoms": 45, "positions_from_the_learned_potential_A": [[-4.8, 8.01, 6.67], [-6.4, 6.41, 7.94], [-4.8, 8.01, 9.19], [-6.41, 6.41, 10.5], [-4.81, 8.01, 11.79], [-6.4, 6.4, 13.08], [-4.8, 8.0, 14.37], [-6.4, 6.4, 15.62], [-4.87, 8.08, 16.91], [-1.6, 4.8, 6.67], [-3.2, 3.2, 7.94], [-1.6, 4.8, 9.19], [-3.2, 3.2, 10.5], [-1.6, 4.81, 11.79], [-3.21, 3.21, 13.09], [-1.6, 4.8, 14.39], [-3.21, 3.21, 15.67], [-1.56, 4.76, 16.97], [-4.8, 4.8, 6.67], [-3.2, 6.41, 7.94], [-4.8, 4.8, 9.19], [-3.2, 6.41, 10.5], [-4.81, 4.81, 11.79], [-3.2, 6.4, 13.08], [-4.8, 4.8, 14.39], [-3.2, 6.4, 15.66], [-4.81, 4.8, 16.92], [-8.0, 8.01, 6.67], [-9.61, 6.41, 7.94], [-8.01, 8.01, 9.19], [-6.41, 9.61, 10.5], [1.6, 1.6, 11.79], [-9.61, 6.41, 13.07], [-8.01, 8.01, 14.36], [-0.01, 0.01, 15.64], [-8.0, 8.0, 16.92], [-1.6, 1.6, 6.67], [0.0, 3.2, 7.94], [-1.6, 1.6, 9.19], [0.0, 3.2, 10.5], [-1.6, 1.6, 11.79], [-0.0, 3.21, 13.08], [-1.61, 1.61, 14.37], [0.0, 3.2, 15.64], [-1.6, 1.6, 16.92], [-0.16, 0.25, 31.73], [-7.3, 7.39, 30.29], [-4.83, 8.12, 28.01], [-5.57, 5.65, 26.58], [-7.33, 7.41, 24.4], [-4.83, 8.12, 22.91], [-0.22, 0.31, 21.05], [-7.53, 7.62, 19.54], [-5.5, 5.59, 31.73], [-3.02, 6.32, 30.29], [-3.77, 3.85, 28.01], [-1.29, 4.58, 26.58], [-3.06, 6.35, 24.4], [-3.81, 3.89, 22.92], [-5.65, 5.77, 20.74], [-3.59, 6.94, 18.85], [-1.23, 4.52, 31.73], [-1.96, 2.05, 30.29], [0.5, 2.78, 28.01], [-0.23, 0.31, 26.58], [-1.99, 2.07, 24.4], [0.47, 2.81, 22.99], [-1.55, 4.78, 19.67], [-1.93, 1.94, 19.47]], "relaxed_positions_A": [[-4.8, 8.01, 6.67], [-6.4, 6.41, 7.94], [-4.8, 8.01, 9.19], [-6.41, 6.41, 10.5], [-4.81, 8.01, 11.79], [-6.4, 6.4, 13.1], [-4.79, 8.0, 14.39], [-6.4, 6.4, 15.67], [-4.84, 8.05, 16.92], [-1.6, 4.8, 6.67], [-3.2, 3.2, 7.94], [-1.6, 4.8, 9.19], [-3.2, 3.2, 10.5], [-1.6, 4.81, 11.79], [-3.21, 3.21, 13.1], [-1.61, 4.81, 14.4], [-3.21, 3.2, 15.7], [-1.54, 4.74, 16.98], [-4.8, 4.8, 6.67], [-3.2, 6.41, 7.94], [-4.8, 4.8, 9.19], [-3.2, 6.41, 10.5], [-4.81, 4.81, 11.79], [-3.2, 6.4, 13.1], [-4.81, 4.8, 14.41], [-3.2, 6.39, 15.66], [-4.83, 4.82, 16.99], [-8.0, 8.01, 6.67], [-9.61, 6.41, 7.94], [-8.01, 8.01, 9.19], [-6.41, 9.61, 10.5], [1.6, 1.6, 11.79], [-9.61, 6.41, 13.09], [-8.0, 8.0, 14.39], [-0.02, 0.02, 15.66], [-8.03, 8.03, 16.96], [-1.6, 1.6, 6.67], [0.0, 3.2, 7.94], [-1.6, 1.6, 9.19], [0.0, 3.2, 10.5], [-1.6, 1.6, 11.79], [-0.0, 3.2, 13.09], [-1.61, 1.61, 14.38], [0.01, 3.19, 15.64], [-1.6, 1.6, 16.92], [-0.12, 0.23, 31.85], [-7.25, 7.37, 30.4], [-4.79, 8.11, 28.13], [-5.52, 5.63, 26.69], [-7.29, 7.4, 24.51], [-4.78, 8.09, 22.96], [-0.17, 0.27, 21.05], [-7.44, 7.55, 19.51], [-5.46, 5.57, 31.85], [-2.98, 6.3, 30.4], [-3.72, 3.83, 28.13], [-1.25, 4.57, 26.69], [-3.02, 6.33, 24.51], [-3.76, 3.87, 23.02], [-5.58, 5.73, 20.86], [-3.54, 6.94, 18.92], [-1.19, 4.5, 31.85], [-1.91, 2.03, 30.4], [0.55, 2.77, 28.13], [-0.18, 0.29, 26.69], [-1.95, 2.06, 24.51], [0.53, 2.78, 23.05], [-1.54, 4.77, 19.66], [-1.9, 1.92, 19.47]], "largest_force_eV_per_A": 0.049}, "notes_on_the_results": {"warnings": ["Sb has few states at its Fermi level, which its faces, strain or doping can therefore move, and it's calculated without spin–orbit coupling.", "The joined cell has rearranged, moving an atom of Sb in Sb by 1.3 Å, and another search could end elsewhere."]}, "run_times": ["structure search with the learned potential PET-MAD and D3 (69 atoms): 103 s on 16 vCPUs (AMD EPYC).", "r²SCAN+rVV10 relaxation of a slab in our DFT code, 3 runs (24 to 69 atoms): 41 to 361 s each on 16 vCPUs (Intel Xeon).", "r²SCAN+rVV10 single point of a slab in our DFT code, 3 runs (24 to 69 atoms): 122 to 343 s each on 16 vCPUs (Intel Xeon)."]}